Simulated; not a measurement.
{"formula": "Sc2Zr2Ir3", "space_group": "R-3m", "property": "plasma frequency and Fermi velocity", "method": {"name": "r²SCAN", "program": "The DFT code and BoltzTraP2 26.3.1", "known_error": "In our tests on 28 metals, its plasma frequencies missed the measured ones by 13% in the median and were mostly too high, most of all in the magnets Fe and FeSn, at 1.7 and 2.6 times the measured."}, "notes": ["BoltzTraP2 interpolated the bands from 396 irreducible k-points. The sums over the Fermi surface are at 300 K, without spin–orbit coupling. The plasma frequency is Drude's, unscreened. All electrons are taken to have one mean free path λ, which isn't calculated. Correlations that make electrons heavier are left out."], "values": {"plasma_frequency_eV": 4.13, "rms_fermi_velocity_1e5_m_per_s": 5.91, "resistivity_times_mean_free_path_1e-16_ohm_m2": 17.7, "lowest_plasma_frequency_eV": 3.15, "highest_plasma_frequency_eV": 4.55, "resistivity_times_mean_free_path_along_best_axis_1e-16_ohm_m2": 14.7, "resistivity_times_mean_free_path_along_worst_axis_1e-16_ohm_m2": 29.9}, "structure": {"cell": {"a": 4.574, "c": 22.325}, "sites": [["Sc", "6c", 0, 0, 0.1294], ["Zr", "6c", 0, 0, 0.3802], ["Ir", "3a", 0, 0, 0], ["Ir", "6c", 0, 0, 0.2536]], "relaxed_in": "r²SCAN", "starting_structure": "a calculated one from the Alexandria database"}, "ground_state": {"method": "r²SCAN", "program": "dft", "energy_above_hull_meV_per_atom": 0, "magnetic_order": "none"}, "notes_on_the_results": {"notes": ["The plasma frequency is 4.55 eV in the ab plane and 3.15 along c, with a root mean square of 4.13. On their own k-mesh, these sums have 0.36 states per eV and atom at the Fermi level.", "The resistivity times λ is 14.7 × 10⁻¹⁶ Ω m² in the ab plane and 29.9 along c, with a harmonic mean of 17.7."]}, "run_times": {"this_property": ["r²SCAN single point with band energies, 2 runs (7 atoms, 392 k-points): 14 s (bands at 58 k-points) and 23 s (bands at 168 k-points) on 4 vCPUs (AMD EPYC).", "r²SCAN single point with band energies, 3 runs (7 atoms, 392 k-points): from 8 s (bands at 396 k-points) to 12 s (bands at 320 k-points) on 16 vCPUs (AMD EPYC), summing to 30 s.", "BoltzTraP2, band interpolation and Boltzmann transport, 3 runs (7 atoms, 3 bands): from 4 s (58 irreducible k-points) to 4 s (396 irreducible k-points) on 4 vCPUs (Intel Xeon), summing to 12 s.", "Together these used 11 vCPU-minutes."]}}